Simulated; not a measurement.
{"formula": "RbLiHfSe3", "space_group": "P2_1/m", "property": "spin–orbit splittings at the band edges", "method": {"name": "r²SCAN with spin–orbit coupling", "program": "dft", "known_error": "In our tests on 11 semiconductors with no atom heavier than tellurium, r²SCAN's split-off energies were typically 5% under the measured ones (in Carrier and Wei, arXiv:cond-mat/0403409), while its gaps are usually too narrow, and its spin splittings have had only one test against measurement (Sakano et al., arXiv:1205.3005)."}, "notes": ["The bands, and so the gap, were made self-consistent with spin–orbit coupling, with no atom moved.", "The crystal has an inversion, which with time reversal keeps every level twofold, so no band's spins are split.", "The remaining notes are on the crystal's structure and ground state.", "The gap in r²SCAN+rVV10 is typically 20 to 30% too narrow, by our tests.", "With spin–orbit coupling a gap in r²SCAN+rVV10 is usually too narrow, so it needn't be nearer the real one than the gap without."], "structure": {"cell": {"a": 8.928, "b": 3.952, "c": 9.607, "beta": 110.25}, "sites": [["Rb", "2e", 0.2224, 0.25, 0.2624], ["Li", "2e", 0.0755, 0.25, 0.6016], ["Hf", "2e", 0.68, 0.25, 0.1551], ["Se", "2e", 0.1291, 0.25, 0.8735], ["Se", "2e", 0.5323, 0.25, 0.8525], ["Se", "2e", 0.7787, 0.25, 0.4412]], "relaxed_in": "r²SCAN+rVV10", "starting_structure": "a calculated one from the Alexandria database"}, "values": {"r²SCAN_gap_without_the_coupling_eV": 1.48, "r²SCAN_gap_with_the_coupling_eV": 1.36, "valence_top_at": "Γ", "conduction_bottom_at": "Γ", "valence_spin_splitting_meV": 0, "valence_spin_splitting_coefficient_α_eV_Å": 0, "conduction_spin_splitting_meV": 0, "conduction_spin_splitting_coefficient_α_eV_Å": 0}, "ground_state": {"method": "r²SCAN+rVV10", "program": "dft", "energy_above_hull_meV_per_atom": 0, "magnetic_order": "none"}, "notes_on_the_results": {"notes": ["Without the coupling, neither edge is a threefold level that lies clear of the other bands, so no split-off energy is given."]}, "run_times": {"this_property": ["r²SCAN single point, 2 runs (12 atoms): 11 s (36 k-points) and 28 s (120 k-points) on 4 vCPUs (Intel Xeon).", "r²SCAN single point with band energies (12 atoms, 36 k-points, bands at 85 k-points): 10 s on 16 vCPUs (Intel Xeon).", "r²SCAN single point with band energies (12 atoms, 36 k-points, bands at 20 k-points): 17 s on 4 vCPUs (Intel Xeon).", "r²SCAN+SOC single point with band energies (12 atoms, 36 k-points, with a search for the band edges over many further k-points): 21 s on 16 vCPUs (Intel Xeon).", "Together these used 12 vCPU-minutes."]}}